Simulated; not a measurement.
{"series": "Ions by the loss of H from MH3I, in the gas", "what_changes": "the central atom, M", "about": "These values are gathered from the members' own records, and the series may have further members that aren't given here. A pair of members is compared in the methods that have both. The methods disagree on it if two put it in opposite orders, each by more than any stated margin, and it's otherwise too close to tell if one is within that margin. Signs are counted likewise. A percentage is null where the mean size is within the margin. Agreement between methods doesn't show that they're right.", "quantities": [{"quantity": "the threshold at 0 K of dissociative attachment, with the electron on what is lost, in eV", "methods_and_checks": ["A threshold is the least energy that an electron has to bring for the parts at rest, with no barrier or resonance calculated, and a negative one means that the step gives out energy. Single points in PySCF, in a triple-zeta basis with diffuse functions (quadruple zeta for CCSD(T)), on ωB97X-D3(BJ) structures, with a shared spin–orbit shift and, unless the value is vertical, zero-point energy. A member may never have been made. Each ion has the lowest form that any start reached. Other isomers weren't searched for, and may lie lower. Thresholds of attachment aren't checked against measurements."], "members": [{"member": "e⁻ + CH3I → CH2I + H⁻", "ωB97M-V": 3.53, "PBE0-D3(BJ)": 3.56, "r²SCAN-D4": 3.39, "B2GP-PLYP-D3(BJ)": 3.7, "CCSD(T)": 3.55}, {"member": "e⁻ + SiH3I → SiH2I + H⁻", "ωB97M-V": 3.06, "PBE0-D3(BJ)": 3.02, "r²SCAN-D4": 2.92, "B2GP-PLYP-D3(BJ)": 3.2, "CCSD(T)": 3.09}, {"member": "e⁻ + GeH3I → GeH2I + H⁻", "ωB97M-V": 2.64, "PBE0-D3(BJ)": 2.71, "r²SCAN-D4": 2.62, "B2GP-PLYP-D3(BJ)": 2.86, "CCSD(T)": 2.75}, {"member": "e⁻ + SnH3I → SnH2I + H⁻", "ωB97M-V": 2.32, "PBE0-D3(BJ)": 2.38, "r²SCAN-D4": 2.27, "B2GP-PLYP-D3(BJ)": 2.49, "CCSD(T)": 2.38}], "agreement": {"margin": 0.05, "all methods": {"on_each_member's_sign": {"agree": 4, "disagree": 0}, "on_each_pair's_order": {"agree": 6, "disagree": 0}}, "PBE0-D3(BJ) against ωB97M-V": {"on_each_member's_sign": {"agree": 4, "disagree": 0}, "on_each_pair's_order": {"agree": 6, "disagree": 0}, "mean_difference": 0.03, "mean_absolute_difference_as_percent_of_the_mean_size": 1.7, "mean_absolute_difference_in_changes_between_members_as_percent_of_their_mean_size": 8.9}, "r²SCAN-D4 against ωB97M-V": {"on_each_member's_sign": {"agree": 4, "disagree": 0}, "on_each_pair's_order": {"agree": 6, "disagree": 0}, "mean_difference": -0.0875, "mean_absolute_difference_as_percent_of_the_mean_size": 3.0, "mean_absolute_difference_in_changes_between_members_as_percent_of_their_mean_size": 11.1}, "B2GP-PLYP-D3(BJ) against ωB97M-V": {"on_each_member's_sign": {"agree": 4, "disagree": 0}, "on_each_pair's_order": {"agree": 6, "disagree": 0}, "mean_difference": 0.175, "mean_absolute_difference_as_percent_of_the_mean_size": 6.1, "mean_absolute_difference_in_changes_between_members_as_percent_of_their_mean_size": 5.9}, "CCSD(T) against ωB97M-V": {"on_each_member's_sign": {"agree": 4, "disagree": 0}, "on_each_pair's_order": {"agree": 6, "disagree": 0}, "mean_difference": 0.055, "mean_absolute_difference_as_percent_of_the_mean_size": 1.9, "mean_absolute_difference_in_changes_between_members_as_percent_of_their_mean_size": 7.4}}}, {"quantity": "the threshold at 0 K of dissociative ionisation, in eV", "methods_and_checks": ["A threshold is the least energy that an electron has to bring for the parts at rest, with no barrier or resonance calculated, and a negative one means that the step gives out energy. Single points in PySCF, in a triple-zeta basis with diffuse functions (quadruple zeta for CCSD(T)), on ωB97X-D3(BJ) structures, with a shared spin–orbit shift and, unless the value is vertical, zero-point energy. A member may never have been made. Each ion has the lowest form that any start reached. Other isomers weren't searched for, and may lie lower. The check that follows covers only the members that are marked as within it. On 16 measured thresholds of dissociative ionisation (of halomethanes, three hydrides and three carbonyls), ωB97M-V is off by a mean of 0.25 eV (2.1%), which passes the limit of 3% that was set beforehand, as do its trends."], "members": [{"member": "e⁻ + CH3I → CH2I⁺ + H + 2 e⁻", "note": "It's within the check.", "ωB97M-V": 12.65, "PBE0-D3(BJ)": 12.61, "r²SCAN-D4": 12.6, "B2GP-PLYP-D3(BJ)": 12.51, "CCSD(T)": 12.53}, {"member": "e⁻ + SiH3I → SiH2I⁺ + H + 2 e⁻", "ωB97M-V": 11.39, "PBE0-D3(BJ)": 11.33, "r²SCAN-D4": 11.39, "B2GP-PLYP-D3(BJ)": 11.29, "CCSD(T)": 11.42}, {"member": "e⁻ + GeH3I → GeH2I⁺ + H + 2 e⁻", "ωB97M-V": 11.09, "PBE0-D3(BJ)": 11.01, "r²SCAN-D4": 11.1, "B2GP-PLYP-D3(BJ)": 10.99, "CCSD(T)": 11.14}, {"member": "e⁻ + SnH3I → SnH2I⁺ + H + 2 e⁻", "ωB97M-V": 10.64, "PBE0-D3(BJ)": 10.52, "r²SCAN-D4": 10.6, "B2GP-PLYP-D3(BJ)": 10.5, "CCSD(T)": 10.64}], "agreement": {"margin": 0.05, "all methods": {"on_each_member's_sign": {"agree": 4, "disagree": 0}, "on_each_pair's_order": {"agree": 6, "disagree": 0}}, "PBE0-D3(BJ) against ωB97M-V": {"on_each_member's_sign": {"agree": 4, "disagree": 0}, "on_each_pair's_order": {"agree": 6, "disagree": 0}, "mean_difference": -0.075, "mean_absolute_difference_as_percent_of_the_mean_size": 0.7, "mean_absolute_difference_in_changes_between_members_as_percent_of_their_mean_size": 4.1}, "r²SCAN-D4 against ωB97M-V": {"on_each_member's_sign": {"agree": 4, "disagree": 0}, "on_each_pair's_order": {"agree": 6, "disagree": 0}, "mean_difference": -0.02, "mean_absolute_difference_as_percent_of_the_mean_size": 0.2, "mean_absolute_difference_in_changes_between_members_as_percent_of_their_mean_size": 3.5}, "B2GP-PLYP-D3(BJ) against ωB97M-V": {"on_each_member's_sign": {"agree": 4, "disagree": 0}, "on_each_pair's_order": {"agree": 6, "disagree": 0}, "mean_difference": -0.12, "mean_absolute_difference_as_percent_of_the_mean_size": 1.0, "mean_absolute_difference_in_changes_between_members_as_percent_of_their_mean_size": 2.5}, "CCSD(T) against ωB97M-V": {"on_each_member's_sign": {"agree": 4, "disagree": 0}, "on_each_pair's_order": {"agree": 6, "disagree": 0}, "mean_difference": -0.01, "mean_absolute_difference_as_percent_of_the_mean_size": 0.4, "mean_absolute_difference_in_changes_between_members_as_percent_of_their_mean_size": 8.5}}}, {"quantity": "the threshold at 0 K of dissociative attachment, with the electron on what remains, in eV", "methods_and_checks": ["A threshold is the least energy that an electron has to bring for the parts at rest, with no barrier or resonance calculated, and a negative one means that the step gives out energy. Single points in PySCF, in a triple-zeta basis with diffuse functions (quadruple zeta for CCSD(T)), on ωB97X-D3(BJ) structures, with a shared spin–orbit shift and, unless the value is vertical, zero-point energy. A member may never have been made. Each ion has the lowest form that any start reached. Other isomers weren't searched for, and may lie lower. Thresholds of attachment aren't checked against measurements."], "members": [{"member": "e⁻ + CH3I → CH2I⁻ + H", "ωB97M-V": 3.17, "PBE0-D3(BJ)": 3.17, "r²SCAN-D4": 3.13, "B2GP-PLYP-D3(BJ)": 3.19, "CCSD(T)": 3.15}, {"member": "e⁻ + SiH3I → SiH2I⁻ + H", "ωB97M-V": 1.57, "PBE0-D3(BJ)": 1.53, "r²SCAN-D4": 1.59, "B2GP-PLYP-D3(BJ)": 1.65, "CCSD(T)": 1.63}, {"member": "e⁻ + GeH3I → GeH2I⁻ + H", "ωB97M-V": 0.85, "PBE0-D3(BJ)": 0.85, "r²SCAN-D4": 0.86, "B2GP-PLYP-D3(BJ)": 0.92, "CCSD(T)": 0.94}, {"member": "e⁻ + SnH3I → SnH2I⁻ + H", "ωB97M-V": 0.41, "PBE0-D3(BJ)": 0.35, "r²SCAN-D4": 0.35, "B2GP-PLYP-D3(BJ)": 0.35, "CCSD(T)": 0.4}], "agreement": {"margin": 0.05, "all methods": {"on_each_member's_sign": {"agree": 4, "disagree": 0}, "on_each_pair's_order": {"agree": 6, "disagree": 0}}, "PBE0-D3(BJ) against ωB97M-V": {"on_each_member's_sign": {"agree": 4, "disagree": 0}, "on_each_pair's_order": {"agree": 6, "disagree": 0}, "mean_difference": -0.025, "mean_absolute_difference_as_percent_of_the_mean_size": 1.7, "mean_absolute_difference_in_changes_between_members_as_percent_of_their_mean_size": 2.4}, "r²SCAN-D4 against ωB97M-V": {"on_each_member's_sign": {"agree": 4, "disagree": 0}, "on_each_pair's_order": {"agree": 6, "disagree": 0}, "mean_difference": -0.0175, "mean_absolute_difference_as_percent_of_the_mean_size": 2.2, "mean_absolute_difference_in_changes_between_members_as_percent_of_their_mean_size": 3.2}, "B2GP-PLYP-D3(BJ) against ωB97M-V": {"on_each_member's_sign": {"agree": 4, "disagree": 0}, "on_each_pair's_order": {"agree": 6, "disagree": 0}, "mean_difference": 0.0275, "mean_absolute_difference_as_percent_of_the_mean_size": 3.8, "mean_absolute_difference_in_changes_between_members_as_percent_of_their_mean_size": 5.2}, "CCSD(T) against ωB97M-V": {"on_each_member's_sign": {"agree": 4, "disagree": 0}, "on_each_pair's_order": {"agree": 6, "disagree": 0}, "mean_difference": 0.03, "mean_absolute_difference_as_percent_of_the_mean_size": 3.0, "mean_absolute_difference_in_changes_between_members_as_percent_of_their_mean_size": 4.4}}}]}